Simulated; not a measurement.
{"formula": "BiMoO4F", "space_group": "C2/m", "property": "electric field gradients and quadrupole couplings", "method": {"name": "r²SCAN", "program": "dft", "known_error": "In our tests on 74 crystals, 83 quadrupole couplings of various elements lay typically 10% from the measured ones, and within 25% four times in five, though small ones can be far off."}, "notes": ["The gradients are for atoms at rest. Vzz is the tensor's principal value of largest size. A coupling is the size of eQVzz/h, for the isotope's tabulated quadrupole moment Q (Stone, IAEA, INDC(NDS)-0833, 2021, and for Bi arXiv:2503.19488). A site's number counts its element's sites in the structure's order. The gradients are calculated with harder PAW data than usual, which can change the gradients at elements other than Bi by about a tenth.", "Spin–orbit coupling is left out, which can move the gradients at and beside Bi. In our tests it moved some heavy elements' by next to nothing, and Bi's in Bi₂Se₃ by over half.", "The remaining notes are on the crystal's structure and ground state.", "With spin–orbit coupling a gap in r²SCAN is usually too narrow, so it needn't be nearer the real one than the gap without."], "caution": "Some of these results are doubtful; see the notes after them.", "values": {"sites": {"Bi": {"Vzz_1e21_V_per_m2": -13.4, "asymmetry": 0.02, "Vzz_axis": "at 29° to its shortest bond (to F)", "isotope": "209Bi", "quadrupole_coupling_size_MHz": 137, "highest_NQR_line_MHz": 22.9}, "Mo": {"Vzz_1e21_V_per_m2": -3.4, "asymmetry": 0.97, "isotope": "95Mo", "quadrupole_coupling_size_MHz": 1.81, "highest_NQR_line_MHz": 0.481}, "O1": {"Vzz_1e21_V_per_m2": 5.12, "asymmetry": 0.39, "isotope": "17O", "quadrupole_coupling_size_MHz": 3.17, "highest_NQR_line_MHz": 0.924}, "O2": {"Vzz_1e21_V_per_m2": 2.38, "asymmetry": 0.19, "isotope": "17O", "quadrupole_coupling_size_MHz": 1.47, "highest_NQR_line_MHz": 0.438}, "O3": {"Vzz_1e21_V_per_m2": 3.85, "asymmetry": 0.78, "isotope": "17O", "quadrupole_coupling_size_MHz": 2.38, "highest_NQR_line_MHz": 0.654}, "F": {"Vzz_1e21_V_per_m2": 7.93, "asymmetry": 0.23}}}, "structure": {"cell": {"a": 9.781, "b": 7.446, "c": 7.134, "beta": 107.71}, "sites": [["Bi", "4i", 0.2009, 0, 0.1305], ["Mo", "4i", 0.3493, 0, 0.7112], ["O", "4i", 0.2487, 0, 0.4589], ["O", "4i", 0.4684, 0, 0.2613], ["O", "8j", 0.1935, 0.3111, 0.1646], ["F", "4i", 0.011, 0, 0.8264]], "relaxed_in": "r²SCAN", "starting_structure": "a calculated one from the Alexandria database"}, "ground_state": {"method": "r²SCAN", "program": "dft", "energy_above_hull_meV_per_atom": 14, "magnetic_order": "none"}, "notes_on_the_results": {"notes": ["By Löwdin's projections, Bi's p orbital along the axis of Vzz holds 0.47 electrons, and the two across it 0.45 each on average. These counts move charge from anions to cations, so they compare only between sites with like neighbours, and to about 0.03 electron. In our tests an imbalance of under 0.2 electron followed the gradient poorly.", "Where the asymmetry is near 1, Vzz's sign and axis say little.", "The remaining notes are on the crystal's structure and ground state.", "The crystal lies 14 meV per atom above another structure of this formula, one built by analogy with a form of YMoO₄F, in space group P2_1/c.", "Without spin–orbit coupling, a wide gap in r²SCAN of an oxide of Bi is typically within about 10% of the measured edge of absorption."]}, "run_times": {"this_property": ["r²SCAN single point with electric field gradients (14 atoms, 180 k-points, 800 eV cutoff): 16 s on 16 vCPUs (AMD EPYC).", "r²SCAN single point (14 atoms, 180 k-points): 9 s on 16 vCPUs (AMD EPYC).", "Together these used 6.7 vCPU-minutes."]}}